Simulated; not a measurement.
{"formula": "Ca2CuWO6", "space_group": "P2_1/c", "property": "altermagnetism and spin splitting", "method": {"name": "r²SCAN+U (U = 3 eV on Cu and 3 eV on W)", "program": "dft", "known_error": "Its classing of a given order agreed with a second analysis for all 137 antiferromagnets in our tests, so it is as sure as the calculated order and structure."}, "notes": ["In the calculated order, spins are opposed in half of the Cu–Cu pairs at 5.43 Å and in all at 5.47 Å. The real crystal's pattern can be another.", "The values leave out spin–orbit coupling.", "The remaining notes are on the crystal's structure and ground state.", "In our tests on ten oxides and oxychlorides of divalent Cu, the gap in r²SCAN with a U missed measured ones by 0.4 eV on average, and was from 1.0 too narrow to 0.4 too wide.", "r²SCAN+U can choose the wrong magnetic order, or give one to a crystal that really has none."], "values": {"is_altermagnet": false, "largest_spin_moment_within_a_sphere_μB": 0.73, "best_other_order_less_best_altermagnet_meV_per_magnetic_atom": -5.6}, "structure": {"cell": {"a": 5.474, "b": 5.702, "c": 9.236, "beta": 126.3}, "sites": [["Ca", "4e", 0.2395, 0.0595, 0.7487], ["Cu", "2a", 0, 0, 0], ["W", "2d", 0.5, 0, 0.5], ["O", "4e", 0.1671, 0.1805, 0.4548], ["O", "4e", 0.2727, 0.718, 0.4499], ["O", "4e", 0.3409, 0.0312, 0.2499]], "relaxed_in": "r²SCAN+U (U = 3 eV on Cu and 3 eV on W)", "starting_structure": "a calculated one from the Alexandria database"}, "ground_state": {"method": "r²SCAN+U", "program": "dft", "energy_above_hull_meV_per_atom": 40, "magnetic_order": "antiferromagnetic"}, "notes_on_the_results": {"notes": ["It isn't an altermagnet, since a translation takes one spin's atoms to the other's, which makes the two spins' bands the same at every k-point. Of the orders that were searched, the best altermagnet lies 5.6 meV per Cu higher. That compares the best order of each sort on the structure and k-points of the search's rougher runs, and so leaves out what each gains by relaxing."]}}